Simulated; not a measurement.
{"material": "amorphous Hf₄₉Ti₂₉Al₂₂ oxide", "nominal_atomic_percent": {"Al": 7.61, "Hf": 16.96, "O": 65.4, "Ti": 10.03}, "how_its_cells_were_made": "The learned potential PET-MAD-S 1.6 cooled 6 melts of about 100 atoms (starting temperature 4100 to 4500 K) at 90 to 98 K/ps, with its pressure corrected to DFT's, to 45% of their starting temperature, and then to 300 K in a few ps. VASP, in r²SCAN+rVV10 without spin, then relaxed each glass's atoms and volume at 0 K. Springs kept the hot anions from pairing. So fast a quench leaves more disorder than a real glass has, and the composition may really crystallise or unmix.", "cells": 6, "density": {"method": "The volume that VASP's r²SCAN+rVV10 gave after the learned potential's quench.", "known_error": "It was 4% from the measured density (root mean square) in 45 oxide glasses and dense films.", "g_per_cm3": 6.82}, "thermal_conductivity": {"method": "Calculated by the harmonic theory of Allen and Feldman, in r²SCAN+rVV10 without spin, by our plane-wave PAW DFT code. That relaxed each cell's atoms again at its volume, to 0.003 eV/Å, and found its force constants by perturbation theory, at 500 eV and Γ. They were interpolated to 4×4×4 wavevectors, with the long-ranged forces of the Born charges. A mode's diffusivity sums its couplings to the others by the heat flux, and we gave that sum's delta function a Gaussian's standard deviation of 1.2 to 1.3 meV, which is four spacings of the lower half of the modes. The modes have Bose–Einstein statistics, and the structure is frozen at every temperature. Anharmonicity, the long free paths of sound waves, any electrons' heat and a film's interfaces are left out.", "known_error": "It usually reads low, and it failed its check on films. For about 55 bulk oxide glasses at room temperature, it gave a median 0.8 of the measured value, and 0.65 to 1.1 for eight in ten. About a quarter of those were measured as diffusivities, which we multiplied by our own heat capacities. For 19 oxide and nitride films the median was 0.8 too, but that range was 0.5 to 1.6, and it predicted the changes between one laboratory's films no better than assuming none. In–Zn and In–Ga–Zn oxides read 0.45 to 0.75, and no oxide of Hf or Zr could be checked. Other temperatures are nearly unchecked, and the cold values can be much lower still, as Si₃N₄'s was at 100 K.", "numerical_tests": "In tests on three to fourteen oxide cells each, other k-points, a higher cutoff or HSE06 moved the value at 300 K by under 2%. Twice the atoms moved Al₂O₃'s by 2%, and SiO₂'s by −1 ± 8%. VASP's force constants, with our own sum, agreed within 3% in two cells.", "cautions": ["Some of these results are doubtful; see the notes after them."], "at_300_k_w_per_m_k": 0.896, "its_standard_error_over_the_cells": 0.02, "by_cell_at_300_k_w_per_m_k": {"1": 0.951, "2": 0.902, "3": 0.889, "4": 0.925, "5": 0.835, "6": 0.875}, "thermal_diffusivity_at_300_k_mm2_per_s": 0.346, "by_temperature_w_per_m_k": {"100 K": 0.38, "150 K": 0.562, "200 K": 0.707, "250 K": 0.816, "300 K": 0.896, "400 K": 0.999, "500 K": 1.06, "600 K": 1.09}, "notes_on_the_results": {"cautions": ["In cell 6, some interpolated modes away from Γ are imaginary, and are left out."]}}, "minimum_thermal_conductivity": {"method": "Cahill and Pohl's formula, for comparison, with the speeds of sound from Voigt's averages of VASP's r²SCAN+rVV10 elastic constants. For those a learned potential proposed how the ions follow a strain.", "known_error": "For about 75 oxides and nitrides, the value at 300 K was a median 1.0 times the measured one, and 0.7 to 1.6 for eight in ten. Such cells' Young's moduli average about a fifth under the measured ones, so the speeds are probably a tenth low.", "longitudinal_and_transverse_speeds_km_per_s": [5.47, 2.85], "at_300_k_w_per_m_k": 1.1, "at_high_temperature_w_per_m_k": 1.2}, "thermodynamics": {"method": "Our harmonic sums over the same r²SCAN+rVV10 modes of our DFT code, at constant volume.", "known_error": "They weren't checked against measurements. They leave out anharmonicity, expansion, the glass transition and the configurational entropy.", "heat_capacity_j_per_g_k": {"100 K": 0.141, "150 K": 0.222, "200 K": 0.289, "250 K": 0.341, "300 K": 0.379, "400 K": 0.43, "500 K": 0.459, "600 K": 0.477}, "vibrational_entropy_at_300_k_j_per_k_and_mole_of_atoms": 17.8, "zero_point_energy_mev_per_atom": 74.6}, "vibrations": {"method": "Our sums over the same harmonic r²SCAN+rVV10 modes and Allen–Feldman diffusivities of our DFT code, with the cells pooled. A participation ratio is 1 where all atoms share a mode's energy equally.", "known_error": "They weren't checked against measurements. In four cells of various glasses, VASP's wavenumbers agreed within about 5 cm⁻¹ (root mean square). So small a cell describes the lowest band poorly, and overstates a localised mode's participation ratio.", "columns": ["per cent of the modes", "their mean diffusivity in mm²/s", "per cent of the conductivity at 300 K", "their mean participation ratio at Γ", "per cent of the infrared intensity at Γ, by the Born charges of every cell"], "by_wavenumber_per_cm": {"0 to 100": [7.3, 0.556, 16.2, 0.17, 0.8], "100 to 200": [15.3, 0.346, 20.3, 0.29, 5.0], "200 to 300": [15.1, 0.332, 17.8, 0.41, 12.2], "300 to 400": [14.9, 0.334, 15.8, 0.41, 19.4], "400 to 500": [14.6, 0.318, 12.7, 0.39, 21.2], "500 to 600": [12.2, 0.292, 8.3, 0.34, 18.5], "600 to 700": [8.4, 0.284, 4.5, 0.31, 11.4], "700 to 800": [6.9, 0.303, 3.1, 0.26, 6.8], "800 to 900": [4.4, 0.239, 1.3, 0.15, 3.7], "900 to 1000": [0.7, 0.079, 0.1, 0.05, 0.8], "1000 to 1100": [0.1, 0.043, 0.0, 0.02, 0.2]}}, "dielectric_response": {"method": "Perturbation theory in r²SCAN+rVV10 by our DFT code, on a shifted 2×2×2 mesh, with the ions' part from the harmonic modes at Γ. One soft mode can dominate that part in a cell, so these are medians over every cell.", "known_error": "These weren't themselves checked against measurements. In 356 oxide cells both constants were a median 2% above those of a method in VASP, whose static constant erred by about 25% against measured oxides. That one was 1.6 to 1.8 times too high for five of nine films with much La or Zr, and only 0.4 to 0.6 of the four highest measured constants, those of Nb₂O₅, SrTa₂O₆, LaLuO₃ and a bismuth borate.", "electronic_dielectric_constant": 4.41, "static_dielectric_constant": 20.5, "mean_born_charges_e": {"Al": 3.14, "Hf": 5.07, "O": -2.4, "Ti": 4.71}}, "run_times": ["r²SCAN+rVV10 relaxation, perturbation theory with a field and Allen–Feldman sums in our DFT code, 6 runs (96 to 101 atoms): 432 to 843 s each on 16 vCPUs (AMD EPYC)."]}